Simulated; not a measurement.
{"formula": "W2FePt", "space_group": "P4/mmm", "property": "magnetic moments under pressure", "method": {"name": "r²SCAN, from cells of slightly less and more volume with the shape and atoms relaxed, at 0 K", "program": "dft", "known_error": "In our tests of r²SCAN on three strongly magnetic metals, the net moment's fall with pressure was within 12% of the measured one in two of them, but three times too small in YFe₂, and in 29 crystals whose d ln m/d ln V was 1 or more, another meta-GGA found no magnetic order in half, and typically differed by a factor of two in the rest."}, "notes": ["The values leave out spin–orbit coupling.", "The remaining notes are on the crystal's structure and ground state.", "r²SCAN puts the magnetic metals Cr, Fe and Co too low in energy beside many of their compounds, so one that has been made can seem unstable, most of all where that element is among its competing phases.", "r²SCAN can give a metal moments that are too large, or that the real one lacks, and can choose the wrong order."], "caution": "The crystal's structure or ground state is in some doubt; see the notes after the results.", "values": {"log_moment_slope_with_log_volume": 1.52, "hydrostatic_bulk_modulus_GPa": 271}, "structure": {"cell": {"a": 3.775, "c": 4.087}, "sites": [["W", "2e", 0, 0.5, 0.5], ["Fe", "1a", 0, 0, 0], ["Pt", "1c", 0.5, 0.5, 0]], "relaxed_in": "r²SCAN", "starting_structure": "a calculated one from the Alexandria database"}, "ground_state": {"method": "r²SCAN", "program": "dft", "energy_above_hull_meV_per_atom": 190, "magnetic_order": "antiferromagnetic"}, "notes_on_the_results": {"notes": ["With 2% less and more volume (steps of 0.02 in ln V), and the shape and atoms relaxed, in the same magnetic order, the pressure changes by +5.67 and −5.16 GPa, which is a bulk modulus of 271 GPa. Each 1% of volume changes a by 0.31% and c by 0.37%.", "The integral of the spin density's size, which is 0.74 μB per atom, changes by −3.07% when squeezed and by +3.01% when stretched, so d ln m/d ln V is 1.52.", "The remaining notes are on the crystal's structure and ground state.", "Against the structure on which the magnetic orders were first compared, the lowest one's relaxation strains the crystal by up to 2.5%."]}, "run_times": {"this_property": ["r²SCAN relaxation in a fixed cell, 5 runs (8 atoms, 726 k-points, spin-polarised, 1 step): 10 to 25 s each on 16 vCPUs (Intel Xeon), summing to 78 s."]}}